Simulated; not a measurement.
{"series": "Decomposition of M(CH2CHCHCH2)Cp in the gas", "what_changes": "the metal M", "about": "These values are gathered from the members' own records, and the series may have further members that aren't given here. A pair of members is compared in the methods that have both. The methods disagree on it if two put it in opposite orders, each by more than any stated margin, and it's otherwise too close to tell if one is within that margin. Signs are counted likewise. A percentage is null where the mean size is within the margin. Agreement between methods doesn't show that they're right.", "quantities": [{"quantity": "log10 of the forward rate per second of the first step of decomposition, or of a ceiling on it, at 300 °C", "methods_and_checks": ["Single points in Gaussian bases in the DFT code, on PBE0-D3(BJ) structures, for the single steps that a search with the learned potential OrbMol-v2 found likeliest. Saddles have transition-state theory's rates, and bonds that break without one a ceiling, from rejoining at every collision. The rates are for 10 Pa of the vapour in 100 Pa of N2, and are forward ones alone, so less is lost where the products rejoin. Surfaces, chains and routes of several steps aren't counted, and can be far faster. Against 5 measured rates of silanes' and aluminium alkyls' eliminations at high pressure, the rates were off by a mean factor of 18.1 in ωB97M-V, 19.8 in PBE0-D3(BJ) and 86.0 in r²SCAN-D4. As free-energy barriers, in ωB97M-V, 8 differences between them of over 0.2 eV (0.68 on average) were 29% off, and 100% had the right sign. So ωB97M-V missed our pass mark (tenfold, with differences under 50% off and 85% right in sign). No transition metal's rate was checked, nor the slowing at low pressure."], "members": [{"member": "Rh(CH2CHCHCH2)Cp", "note": "In ωB97M-V at 300 °C the fastest is Rh(CH2CHCHCH2)Cp → RhCp + CH2CHCHCH2, which has only a ceiling. It's for single molecules, with no oligomer counted. Its own record has doubts.", "ωB97M-V": -7.4, "PBE0-D3(BJ)": -9.2, "r²SCAN-D4": -11.2, "ωB97M(2)": -13.0, "CCSD(T)": -11.7}, {"member": "Ir(CH2CHCHCH2)Cp", "note": "In ωB97M-V at 300 °C the fastest is Ir(CH2CHCHCH2)Cp → IrCp + CH2CHCHCH2, which has only a ceiling. It's for single molecules, with no oligomer counted. Its own record has doubts.", "ωB97M-V": -20.1, "PBE0-D3(BJ)": -19.2, "r²SCAN-D4": -18.4, "ωB97M(2)": -20.4, "CCSD(T)": -20.2}], "agreement": {"margin": 0.5, "all methods": {"on_each_member's_sign": {"agree": 2, "disagree": 0}, "on_each_pair's_order": {"agree": 1, "disagree": 0}}, "PBE0-D3(BJ) against ωB97M-V": {"on_each_member's_sign": {"agree": 2, "disagree": 0}, "on_each_pair's_order": {"agree": 1, "disagree": 0}, "mean_difference": -0.45, "mean_absolute_difference_as_percent_of_the_mean_size": 9.8, "mean_absolute_difference_in_changes_between_members_as_percent_of_their_mean_size": 21.3}, "r²SCAN-D4 against ωB97M-V": {"on_each_member's_sign": {"agree": 2, "disagree": 0}, "on_each_pair's_order": {"agree": 1, "disagree": 0}, "mean_difference": -1.05, "mean_absolute_difference_as_percent_of_the_mean_size": 20.0, "mean_absolute_difference_in_changes_between_members_as_percent_of_their_mean_size": 43.3}, "ωB97M(2) against ωB97M-V": {"on_each_member's_sign": {"agree": 2, "disagree": 0}, "on_each_pair's_order": {"agree": 1, "disagree": 0}, "mean_difference": -2.95, "mean_absolute_difference_as_percent_of_the_mean_size": 21.5, "mean_absolute_difference_in_changes_between_members_as_percent_of_their_mean_size": 41.7}, "CCSD(T) against ωB97M-V": {"on_each_member's_sign": {"agree": 2, "disagree": 0}, "on_each_pair's_order": {"agree": 1, "disagree": 0}, "mean_difference": -2.2, "mean_absolute_difference_as_percent_of_the_mean_size": 16.0, "mean_absolute_difference_in_changes_between_members_as_percent_of_their_mean_size": 33.1}}}]}